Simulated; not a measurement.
{"material": "amorphous Ti₅₂Ga₄₈ oxide", "family": "optical oxide films and glasses", "design": {"base": "Ti", "second": "Ga", "second_percent": 48, "third": null, "third_percent": 0, "fourth": null, "fourth_percent": 0}, "nominal_atomic_percent": {"Ga": 17.39, "O": 63.77, "Ti": 18.84}, "method": "One cell of this glass, which learned potentials quenched from the melt and DFT then relaxed. One cell's values scatter about the glass's. Springs kept the hot anions from pairing. So fast a quench leaves more disorder than a real glass has, and the composition may really crystallise or unmix. VASP then calculated the cells in r²SCAN+rVV10 at one k-point, without spin. A cell counts as relaxed if no force is over 0.15 eV/Å. A learned potential proposes how the ions follow a strain or a field, and directions in which it slides are pinned. That can leave one cell's modulus a fifth too high. The moduli are Voigt's averages, an upper bound. Neighbours are counted within 1.32 times the cation's usual distance to its three nearest anions, and their means are over the cations. The mean bond length averages each kind of bond's median. The formation energy is from the elements' crystals and molecules, whose runs had their own cutoff and k-meshes, with no correction. The electrons' responses are plain r²SCAN's. The spectrum is of independent electrons on a finer mesh, with the empty bands raised by HSE06's shift. Tauc's line is fitted where α is 30,000 to 200,000 per cm, and no gap is given where it ends well below the cells' lowest transitions. The index is at 633 nm, from ε∞ in a finite field, with that spectrum's dispersion.", "check_against_measurements": {"summary": "Against measurements on dense films and bulk glasses of oxides and oxynitrides, this method's mean error, and its root-mean-square error in a change, were: density 1% low and 5% (45 cases); Young's modulus 18% low and 21% (29 cases); index 1% high and 3% (34 cases); dielectric constant κ 3% low and 37% (76 cases); Tauc gap 13% low and 23% (31 cases, and 1 with no value). Over amorphous materials of all sorts, they were 1% high and 2% for 50 bond lengths, and 1% high and 13% for 53 coordination numbers. No formation energy or thermal conductivity was compared.", "properties": {"density": {"bar": "met", "least_change_taken_as_resolved": "12%"}, "Young's modulus": {"bar": "missed, with an error in a change of 21% (23% among films), against a bar of 11% and 64% for predicting no change", "least_change_taken_as_resolved": "26%"}, "refractive index": {"bar": "missed, with an error in a change of 4.1% among films, against a bar of 3.5% and 19% for predicting no change", "least_change_taken_as_resolved": "7%"}, "dielectric constant κ": {"bar": "missed, with an error in a change of 37% (45% among films), against a bar of 15% and 90% for predicting no change", "least_change_taken_as_resolved": "57%"}, "Tauc gap": {"bar": "missed, with an error in a change of 23%, against a bar of 9% and 39% for predicting no change", "least_change_taken_as_resolved": "26%"}, "mean bond length": {"bar": "missed, with an error in a change of 2.7% among films, against a bar of 2% and 22% for predicting no change", "least_change_taken_as_resolved": "4%"}, "mean coordination number": {"bar": "missed, with an error in a change of 13% (15% among films), against a bar of 10% and 69% for predicting no change", "least_change_taken_as_resolved": "17%"}}}, "atoms_in_the_cell": {"Ga": 18, "O": 65, "Ti": 19}, "density_g_per_cm3": 4.322, "youngs_modulus_gpa": 101.061, "mean_coordination": 4.973, "mean_bond_length_angstrom": 1.92, "formation_energy_ev_per_atom": -2.696, "bulk_modulus_gpa": 93.264, "shear_modulus_gpa": 38.298, "failures": [], "structure_from_the_learned_potential": {"cubic_cell_side_angstrom": 10.741, "positions_angstrom": {"Ga": [[0.729, 8.523, 6.753], [8.084, 4.266, 3.42], [4.947, 4.693, 8.275], [5.373, 4.617, 2.038], [3.234, 7.345, 8.874], [10.676, 9.704, 9.774], [3.926, 8.289, 6.108], [1.515, 0.849, 7.838], [9.954, 3.416, 8.148], [6.937, 2.06, 9.095], [5.367, 5.694, 5.304], [7.681, 9.413, 0.326], [0.974, 1.95, 10.47], [8.436, 6.408, 0.972], [9.914, 6.831, 8.874], [5.111, 9.936, 9.263], [1.206, 5.577, 7.018], [4.015, 7.71, 1.411]], "O": [[9.001, 10.152, 10.114], [1.466, 6.791, 3.094], [1.698, 3.939, 6.435], [10.587, 5.18, 8.289], [9.045, 1.136, 4.509], [0.1, 9.564, 4.946], [2.346, 9.235, 6.054], [7.151, 9.484, 3.591], [3.774, 6.866, 10.535], [9.813, 10.505, 2.581], [8.71, 2.819, 2.483], [7.837, 6.378, 7.418], [3.374, 9.352, 9.645], [0.572, 6.682, 5.611], [8.38, 7.016, 9.891], [5.149, 0.797, 3.103], [0.409, 2.091, 8.702], [5.931, 2.867, 2.465], [2.931, 10.007, 3.575], [1.373, 5.598, 0.536], [2.333, 3.163, 10.522], [1.708, 7.192, 7.853], [3.211, 5.157, 8.847], [7.014, 2.52, 0.307], [2.002, 4.217, 3.771], [7.568, 7.953, 1.499], [4.52, 9.534, 1.391], [6.304, 1.167, 5.283], [8.625, 2.965, 9.312], [9.364, 3.069, 6.485], [9.119, 4.784, 0.561], [2.196, 8.529, 1.278], [1.186, 0.085, 10.729], [1.674, 1.131, 6.062], [6.327, 8.752, 9.921], [5.957, 5.79, 9.331], [9.792, 7.953, 7.374], [5.138, 7.814, 2.996], [8.965, 7.843, 4.357], [7.097, 5.512, 2.344], [0.99, 1.532, 3.735], [5.296, 2.968, 8.819], [4.584, 7.617, 7.694], [7.103, 0.066, 1.385], [9.59, 5.122, 3.999], [7.168, 3.424, 4.786], [9.979, 7.017, 1.968], [8.277, 9.85, 5.911], [3.735, 5.858, 1.962], [0.679, 9.976, 8.088], [5.035, 10.541, 7.574], [7.427, 1.219, 7.466], [4.569, 4.008, 0.448], [6.866, 8.64, 7.328], [4.817, 4.628, 3.867], [10.391, 2.127, 0.941], [5.097, 9.427, 5.226], [5.643, 0.83, 9.997], [3.724, 2.395, 4.878], [3.013, 1.266, 8.8], [3.682, 6.646, 5.168], [0.212, 7.866, 10.157], [3.763, 1.108, 0.752], [6.761, 6.865, 5.014], [5.348, 4.492, 6.576]], "Ti": [[3.953, 2.215, 9.938], [8.116, 7.77, 6.305], [5.866, 1.253, 1.266], [6.393, 10.441, 6.494], [5.435, 2.452, 4.232], [3.06, 4.993, 10.726], [10.082, 1.479, 2.843], [8.068, 2.072, 5.814], [8.973, 9.885, 4.244], [0.866, 7.172, 1.135], [8.774, 3.085, 0.534], [6.786, 7.206, 8.753], [10.431, 6.646, 3.964], [6.957, 7.75, 3.298], [1.62, 10.529, 4.734], [2.006, 2.835, 5.03], [4.742, 9.819, 3.407], [2.901, 5.727, 3.655], [2.905, 10.14, 0.488]]}}, "structure_relaxed_by_dft": {"cubic_cell_side_angstrom": 10.718, "positions_angstrom": {"Ga": [[0.714, 8.502, 6.702], [8.062, 4.255, 3.41], [4.919, 4.688, 8.261], [5.349, 4.617, 2.019], [3.215, 7.393, 8.877], [10.641, 9.693, 9.741], [3.941, 8.286, 6.106], [1.518, 0.84, 7.811], [9.938, 3.42, 8.122], [6.923, 2.059, 9.074], [5.351, 5.675, 5.298], [7.655, 9.401, 0.323], [0.973, 1.94, 10.441], [8.423, 6.392, 0.958], [9.925, 6.827, 8.868], [5.095, 9.918, 9.231], [1.254, 5.57, 7.028], [4.031, 7.687, 1.41]], "O": [[8.957, 10.151, 10.063], [1.469, 6.793, 3.086], [1.713, 3.923, 6.423], [10.584, 5.174, 8.281], [9.031, 1.127, 4.493], [0.101, 9.517, 4.959], [2.358, 9.232, 6.032], [7.148, 9.459, 3.568], [3.777, 6.842, 10.512], [9.793, 10.461, 2.567], [8.672, 2.796, 2.474], [7.778, 6.334, 7.387], [3.358, 9.326, 9.636], [0.593, 6.666, 5.603], [8.366, 7.007, 9.858], [5.147, 0.81, 3.1], [0.404, 2.081, 8.676], [5.933, 2.881, 2.471], [2.941, 10.013, 3.556], [1.355, 5.597, 0.533], [2.324, 3.155, 10.508], [1.692, 7.209, 7.854], [3.172, 5.147, 8.822], [6.988, 2.533, 0.308], [1.979, 4.213, 3.753], [7.542, 7.935, 1.49], [4.537, 9.522, 1.392], [6.286, 1.172, 5.273], [8.597, 2.977, 9.286], [9.361, 3.062, 6.452], [9.132, 4.77, 0.561], [2.217, 8.518, 1.283], [1.18, 0.074, 10.717], [1.667, 1.128, 6.035], [6.292, 8.719, 9.914], [5.955, 5.754, 9.329], [9.745, 7.925, 7.355], [5.124, 7.781, 2.999], [8.946, 7.813, 4.348], [7.086, 5.515, 2.337], [0.98, 1.522, 3.717], [5.274, 2.947, 8.787], [4.594, 7.589, 7.694], [7.109, 0.082, 1.393], [9.585, 5.097, 3.987], [7.155, 3.429, 4.792], [9.955, 7.009, 1.976], [8.242, 9.839, 5.888], [3.71, 5.825, 1.949], [0.671, 9.947, 8.055], [5.001, 10.493, 7.533], [7.415, 1.21, 7.447], [4.545, 3.985, 0.433], [6.874, 8.631, 7.339], [4.791, 4.617, 3.856], [10.368, 2.114, 0.944], [5.113, 9.402, 5.196], [5.637, 0.826, 9.981], [3.704, 2.383, 4.849], [2.997, 1.246, 8.809], [3.661, 6.632, 5.178], [0.219, 7.865, 10.156], [3.763, 1.11, 0.771], [6.74, 6.847, 5.001], [5.309, 4.452, 6.556]], "Ti": [[3.95, 2.215, 9.925], [8.086, 7.728, 6.299], [5.863, 1.264, 1.28], [6.396, 10.425, 6.48], [5.418, 2.465, 4.234], [3.034, 4.985, 10.701], [10.057, 1.467, 2.827], [8.054, 2.068, 5.796], [8.965, 9.854, 4.233], [0.871, 7.168, 1.153], [8.756, 3.075, 0.528], [6.759, 7.184, 8.74], [10.416, 6.626, 3.96], [6.951, 7.723, 3.284], [1.626, 10.5, 4.713], [1.988, 2.828, 5.013], [4.758, 9.808, 3.382], [2.889, 5.718, 3.661], [2.897, 10.134, 0.505]]}}, "run_times": ["melt and quench on the learned potential PET-MAD-S 1.6 (with VASP's single points, to correct its pressure), 6 runs (97 to 102 atoms): 1,851 to 4,081 s each on 16 vCPUs (AMD EPYC, Intel Xeon).", "r²SCAN+rVV10 relaxation in VASP, 6 runs (97 to 102 atoms): 683 to 1,106 s each on 16 vCPUs (AMD EPYC, Intel Xeon).", "r²SCAN response to a field in VASP, 4 runs (97 to 102 atoms): 1,277 to 2,495 s each on 16 vCPUs (AMD EPYC, Intel Xeon).", "r²SCAN+rVV10 force constants in VASP, 4 runs (97 to 102 atoms): 1,308 to 2,724 s each on 16 vCPUs (AMD EPYC, Intel Xeon).", "r²SCAN+rVV10 elastic constants in VASP, 6 runs (97 to 102 atoms): 2,278 to 3,522 s each on 16 vCPUs (AMD EPYC, Intel Xeon).", "HSE06 levels in VASP, 4 runs (97 to 102 atoms): 245 to 723 s each on 16 vCPUs (AMD EPYC, Intel Xeon).", "r²SCAN optical spectrum in VASP, 4 runs (97 to 102 atoms): 1,899 to 2,306 s each on 16 vCPUs (AMD EPYC)."]}